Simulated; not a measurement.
{"formula": "GaSe", "space_group": "P6_3/mmc", "property": "vacancy", "of": {"defect": "Ga vacancy", "charge": 0}, "method": {"name": "r²SCAN+rVV10 supercell, relaxed in a fixed cell", "program": "dft", "known_error": "In 25 pure metals the vacancy's energy was 0.3 eV from the measured one on average and up to 1.1 eV off, and five vacancies other than O's in compounds with a gap were 0.2 to 1.1 eV too low; no alloy or metallic compound was checked, and of magnetic compounds only two oxides, whose O vacancies were 0.3 and 0.9 eV too high."}, "notes": ["It is in a supercell of 72 atoms that repeats every 11.3 Å.", "In the compound the chemical potential of Ga is at most its element's, and wherever it is lower, the vacancy costs less by as much.", "This functional tends to spread holes that may really be localised, with a distortion and a deep level, and no starting structure was made to localise a single one.", "Only the neutral defect was calculated, though in a crystal with a gap a charged one may cost less.", "The remaining notes are on the crystal's structure and ground state.", "The gap in r²SCAN+rVV10 is typically 20 to 30% too narrow, by our tests."], "structure": {"cell": {"a": 3.754, "c": 16.115}, "sites": [["Ga", "4f", "1/3", "2/3", 0.1745], ["Se", "4f", "1/3", "2/3", 0.6027]], "relaxed_in": "r²SCAN+rVV10", "starting_structure": "a measured one from the Crystallography Open Database"}, "values": {"formation_energy_with_its_atom_put_in_its_element_eV": 2.58, "the_same_with_no_atom_moved_eV": 3.72, "element_as": "α-Ga (space group Cmce)", "change_of_net_moment_muB": null}, "ground_state": {"method": "r²SCAN+rVV10", "program": "dft", "energy_above_hull_meV_per_atom": 0, "magnetic_order": "none"}, "notes_on_the_results": {"notes": ["Relaxing moves the nearest atoms: 1 Ga by 0.26 Å inwards; 3 Se by between 0.91 Å inwards and 0.05 Å outwards. The only distance that shortens by 0.4 Å or more, to under 3.6 Å, is Ga–Se, from 4.19 to 2.54 Å.", "It has no moment in this cell, where both spins share an odd number of electrons equally, though a lone vacancy would have at least one unpaired. The crystal's gap in r²SCAN+rVV10 is 1.46 eV, and the vacancy leaves 1.0 holes in the valence band or near it. Electrons or holes crowd the band of so small a cell, and an estimate of that, 0.07 eV, has been taken off the energy.", "A learned potential (PET-OMat) gave DFT its first guess. It also pushed the atoms around this vacancy to look for other minima, and the lowest that it reached in that way led DFT to the form that counts. Such a search can miss a still lower one. A further starting structure for DFT had a new bond between two of the vacancy's anions. That gave no clearly lower form. Also relaxed: the same site from a starting structure with bonded anions, 0.13 eV higher (its largest move is Ga's 0.86 Å and its shortest new contact is Ga–Se at 2.75 Å); the same site from its first guess, 0.22 eV higher (its largest move is Ga's 1.22 Å and its shortest new contact is Ga–Se at 2.77 Å); the same site from the undistorted crystal, 0.59 eV higher (its largest move is Se's 0.28 Å)."]}, "run_times": {"this_property": ["The learned potential PET-OMat, relaxations of a supercell with a vacancy (71 atoms, 1 defect position): 55 s on 16 vCPUs (AMD EPYC).", "r²SCAN+rVV10 relaxation in a fixed cell, 5 runs (2×2×2 k-mesh): from 46 s (71 atoms, 4 steps) to 2.2 min (71 atoms, 10 steps) on 16 vCPUs (AMD EPYC), summing to 7.2 min.", "r²SCAN+rVV10 single point, 11 runs (71 atoms): from 28 s (2×2×2 k-mesh) to 2.0 min (18 k-points) on 16 vCPUs (AMD EPYC), summing to 13 min.", "r²SCAN+rVV10 single point, 2 runs (8 atoms): 7 s (72 k-points) and 10 s (162 k-points) on 4 vCPUs (AMD EPYC).", "Together these used 5.7 vCPU-hours.", "Its runs, timed or not, include those on the perfect crystal, but not any shared ones behind its element's energy."]}}